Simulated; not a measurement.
{"subject": "Segregation of P in place of Mo to the coincidence interface of tetragonal MoSi2(110) with Si-terminated 3C-SiC(111)", "series": ["Guests in place of Mo at the coincidence interface of tetragonal MoSi2(110) with Si-terminated 3C-SiC(111), in which the guest changes", "P in place of Mo at the interfaces of MoSi2 (C11b), in which the other material or the faces that meet changes"], "method": "Plane-wave PAW r²SCAN, at a cutoff of 450 eV, with no spin–orbit coupling, zero-point energy or entropy. The periodic cell has 144 sites and one guest for every 0.71 nm² of the interface, 9.0 Å from its images. Its size is fixed, and its second interface, whose atoms are held, is 13.5 Å away across the MoSi2. The learned potential PET-MAD proposed forms at the interface from 41 starts. r²SCAN relaxed 4 of those forms, mostly the likeliest to be lowest. The perfect crystal, in a cell of 81 sites, was searched likewise. Throughout, the perfect crystal included, the guest replaces one Mo atom. It may prefer another sort of site, which isn't compared here. A guest beside a vacancy wasn't tried, and a large one may lie lower there. Nor was it tried on the sites of the SiC or inside that, where it may lie lower. Relaxations ran to 0.015 eV/Å, looser than the program's default, on 6 k-points with a Gaussian smearing of 0.25 eV. Each energy is a single point on 35 k-points, at a smearing of 0.15 eV, with a search for lower electronic states, extrapolated to no smearing. In those the program solves a few k-points and interpolates to the rest, which isn't its default, and the search's trials take a coarser mesh. The other cells' meshes are about as dense. The other methods are such single points on r²SCAN's lowest structures, scaled to their own volume of MoSi2: PBEsol (390 eV, lengths × 0.9978) and RPBE (390 eV, lengths × 1.0101). Neighbours are an element's atoms up to 1.25 times as far as its nearest. A segregation energy is a form's energy less that of the guest's lowest form in the perfect crystal, so a negative one means that the interface binds it. The perfect crystal's lowest form was also relaxed in r²SCAN in a cell of 432 sites. That changes its lowest energy by -0.09 eV in r²SCAN, -0.07 eV in PBEsol and -0.07 eV in RPBE, and the segregation energies count from there. Whether the guest would dissolve or precipitate isn't tested.", "known_errors": "In our tests on 6 cases at interfaces, twice the area moved the lowest segregation energy by 0.04 eV on average (8% of the mean size, and at most 0.11 eV), and the change in the work of separation by 0.07 eV on average (8% of the mean size, and at most 0.18 eV). Harder searches on other potentials found a form over 0.05 eV lower, in the bulk or at the interface, in none of 20 random cases, and on the faces in 4 of 20. None of those tests had a compound wire or SiO2. In MoSi2 and WSi2 a defect's energy can converge slowly with the cell's size. So a weak binding's sign may differ at a lower coverage. ", "lab_check": "Too few measurements could be compared to pass or fail our segregation energies at interfaces. Against the only one, a loosely measured enthalpy at Al's interface with Al₂O₃, r²SCAN bound the guest too weakly, by 57% of the measured size.", "clean_interface": {"method": "r²SCAN", "surface_cells_of_wire_and_partner": [4, 9], "angle_between_their_shortest_lattice_vectors_deg": 0.1, "wire_strain_percent": 0, "partner_principal_strains_percent": [-2.0, -2.3], "wire_thickness_A": 13.5, "partner_thickness_A": 10.5, "wire_atoms_in_a_full_layer": 12, "wire_atoms_added_at_the_interface": 0, "wires_outer_layers": [{"atoms": 12, "spacing_from_the_partners_first_layer_A": 2.42}], "pairs_across_the_interface": {"Mo-C": {"shortest_A": 3.04}, "Mo-Si": {"shortest_A": 2.52, "within_3.18_A": {"pairs_per_nm2": 9.9, "mean_A": 2.78}}, "Si-C": {"shortest_A": 3.09}, "Si-Si": {"shortest_A": 2.34, "within_2.66_A": {"pairs_per_nm2": 2.8, "mean_A": 2.4}}}, "work_of_separation_J_m2": 3.28, "work_of_parting_one_layer_within_the_wire_J_m2": 4.05, "found_by": "learned potentials' searches over translations and the number of the wire's formula units, with the lowest forms relaxed in r²SCAN. The orientation and termination were chosen, and the interface was kept sharp."}, "in_the_perfect_crystal": [{"form": "in place of Mo", "r²SCAN": {"site_without_the_guest": {"neighbours": "10 Si at a mean 2.60 Å and 4 Mo at a mean 3.20 Å", "Voronoi_volume_A3": 13.3}, "guest_off_that_site_A": 0.73, "guest_to_neighbours_A": {"Si": [2.26, 2.26, 2.3, 2.69, 2.69], "Mo": [2.69, 3.33, 3.33]}, "guest_Voronoi_volume_A3": 13.8, "largest_move_of_the_host_A": 0.18, "guest_Bader_charge_e": -1.48, "guest_Hirshfeld_moment_muB": 0.0}, "PBEsol": {"guest_Hirshfeld_moment_muB": 0.0}, "RPBE": {"guest_Hirshfeld_moment_muB": 0.0}}], "at_the_interface": [{"form": "in place of Mo, 0.7 Å from the plane", "such_places_per_nm2": 1.41, "r²SCAN": {"site_without_the_guest": {"neighbours": "10 Si at a mean 2.64 Å, 2 Mo at a mean 3.16 Å and 4 C at a mean 3.79 Å", "Voronoi_volume_A3": 13.9}, "guest_off_that_site_A": 0.98, "guest_to_neighbours_A": {"Si": [2.18, 2.21, 2.31, 2.69]}, "guest_Voronoi_volume_A3": 15.2, "largest_move_of_the_host_A": 0.35, "guest_Bader_charge_e": -1.67, "guest_Hirshfeld_moment_muB": 0.0, "segregation_energy_eV": -3.5}, "PBEsol": {"guest_Hirshfeld_moment_muB": 0.0}, "RPBE": {"guest_Hirshfeld_moment_muB": 0.0}}, {"form": "in place of Mo, 0.8 Å from the plane (the roomiest site)", "such_places_per_nm2": 1.41, "r²SCAN": {"site_without_the_guest": {"neighbours": "11 Si at a mean 2.73 Å, 1 C at a mean 3.04 Å and 2 Mo at a mean 3.26 Å", "Voronoi_volume_A3": 14.5}, "guest_off_that_site_A": 0.92, "guest_to_neighbours_A": {"Si": [2.2, 2.22, 2.28], "C": [2.93, 3.36, 3.43]}, "guest_Voronoi_volume_A3": 15.2, "largest_move_of_the_host_A": 0.34, "guest_Bader_charge_e": -1.62, "guest_Hirshfeld_moment_muB": 0.0, "segregation_energy_eV": -3.48}}, {"form": "in place of Mo, 1.1 Å from the plane", "such_places_per_nm2": 1.41, "r²SCAN": {"site_without_the_guest": {"neighbours": "10 Si at a mean 2.64 Å, 2 Mo at a mean 3.17 Å and 3 C at a mean 3.68 Å", "Voronoi_volume_A3": 13.8}, "guest_off_that_site_A": 0.84, "guest_to_neighbours_A": {"Si": [2.21, 2.37, 2.4, 2.64], "Mo": [2.73]}, "guest_Voronoi_volume_A3": 15.1, "largest_move_of_the_host_A": 0.38, "guest_Bader_charge_e": -1.4, "guest_Hirshfeld_moment_muB": 0.0, "segregation_energy_eV": -2.83}}, {"form": "in place of Mo, 0.8 Å from the plane", "such_places_per_nm2": 1.41, "r²SCAN": {"site_without_the_guest": {"neighbours": "9 Si at a mean 2.55 Å and 2 Mo at a mean 3.09 Å", "Voronoi_volume_A3": 13.2}, "guest_off_that_site_A": 0.89, "guest_to_neighbours_A": {"Si": [2.19, 2.21, 2.37, 2.61]}, "guest_Voronoi_volume_A3": 15.5, "largest_move_of_the_host_A": 0.39, "guest_Bader_charge_e": -1.62, "guest_Hirshfeld_moment_muB": 0.0, "segregation_energy_eV": -2.7}}], "lowest_form": {"segregation_energy_eV": {"r²SCAN": -3.5, "PBEsol": -2.91, "RPBE": -2.97}, "agreement": "The methods agree on the sign. In r²SCAN, PBEsol and RPBE the interface binds the guest. They span 0.59 eV, or 17% of the largest."}, "cohesion": {"method": "The cell is parted between its two materials by 13 Å of vacuum, with a dipole correction, and relaxed. The change in the work of separation is the guest's energy on the faces less that in its lowest form at the interface (Rice and Wang's measure), so a positive one strengthens it and a negative one embrittles it. This is ideal brittle parting, with no plasticity, and it matters only as far as the guest gathers there. r²SCAN relaxed 4 forms on the faces, all but one from the potential. The two materials stay joined at the cell's second interface.", "lab_check": "This sort missed its lab check, of the sign of a guest's effect on adhesion. With the guest in the lowest form that counted on either face, r²SCAN (in some cases r²SCAN+rVV10) had the right sign in 12 of 13 cases where it lowers a measured adhesion, and in 6 of 11 where it raises one (3 of 11 before we found values on oxides' faces unsound, and stopped counting them). With the guest kept on the wire's face those were 9 of 13 and 9 of 11. Most of the measurements are loose, and a bare face can be far more reactive than a real one.", "doubts": ["Some of these results are doubtful; see the notes after them."], "with_the_guest_on_the_face_of_the_wire": {"form": "1.7 Å beyond the outermost plane of the face of MoSi2, with one Mo site left empty 3.2 Å away", "r²SCAN": {"site_without_the_guest": {"neighbours": "8 Si at a mean 2.59 Å and 2 Mo at a mean 3.15 Å"}, "guest_off_that_site_A": 3.2, "guest_to_neighbours_A": {"Si": [2.21, 2.21], "Mo": [2.65]}, "largest_move_of_the_host_A": 0.1, "guest_Bader_charge_e": -1.33, "guest_Hirshfeld_moment_muB": 0.0, "change_in_work_function_eV": 0.73, "segregation_energy_eV": -5.59}, "PBEsol": {"guest_Hirshfeld_moment_muB": 0.0}, "RPBE": {"guest_Hirshfeld_moment_muB": 0.0}, "change_in_work_of_separation_eV_per_guest": {"r²SCAN": -2.09, "PBEsol": -2.05, "RPBE": -2.1}, "at_this_coverage": {"r²SCAN": {"J_m2": -0.47, "percent_of_the_clean_work": -14.4}}, "agreement": "The methods agree on the sign. In r²SCAN, PBEsol and RPBE it lowers the work of this parting, which isn't the easiest. They span 0.05 eV, or 2% of the largest."}, "with_the_guest_on_the_face_of_the_other_material": {"form": "1.8 Å beyond the outermost plane of the face of SiC, with one Mo site left empty on the other face", "r²SCAN": {"site_without_the_guest": {"neighbours": "8 Si at a mean 2.59 Å and 2 Mo at a mean 3.15 Å"}, "guest_to_neighbours_A": {"Si": [2.36, 2.36, 2.36], "C": [3.05, 3.06, 3.06]}, "largest_move_of_the_host_A": 0.15, "guest_Bader_charge_e": -1.19, "guest_Hirshfeld_moment_muB": 0.05, "change_in_work_function_eV": 0.04, "segregation_energy_eV": -6.51}, "PBEsol": {"guest_Hirshfeld_moment_muB": 0.07}, "RPBE": {"guest_Hirshfeld_moment_muB": 0.05}, "change_in_work_of_separation_eV_per_guest": {"r²SCAN": -3.02, "PBEsol": -3.33, "RPBE": -3.16}, "at_this_coverage": {"r²SCAN": {"J_m2": -0.68, "percent_of_the_clean_work": -20.8}}, "agreement": "The methods agree on the sign. In r²SCAN, PBEsol and RPBE it lowers the work of separation of the interface. They span 0.31 eV, or 9% of the largest."}, "notes_on_the_results": {"doubts": ["In r²SCAN, PBEsol and RPBE, on the faces, the cell without the guest is magnetic, and the guest can change its moments."]}}, "structure": {"about": "The lowest form at the interface, relaxed in r²SCAN, in Å, from the guest outwards. The interface is normal to z.", "cell": [[9.035, 0.0, 0.0], [4.496, 7.837, 0.0], [-0.496, 0.055, 24.047]], "atoms": "P 0.00 0.00 0.00; Si -0.31 -0.29 2.14; Si -1.96 -0.91 -0.42; Si 0.54 -2.18 -0.51; Si -1.79 1.96 -0.42; Si -0.53 -0.05 -2.81; Si 2.83 -0.65 -0.43; C -0.30 1.47 2.69; Si 0.67 3.02 -0.42; C 1.21 -1.18 2.68; Si 1.11 2.38 1.92; Si 2.67 -0.32 1.94; Si 1.64 1.21 -2.69; C -1.84 -1.18 2.59; Si 2.88 1.91 -0.66; Mo 1.72 -1.37 -2.78; Si -1.79 2.32 2.02; Si 1.27 -2.89 1.97; Mo -0.58 2.55 -2.72; Mo -1.71 -3.34 -0.69; Si -3.35 -0.26 1.91; Si -0.56 -2.64 -2.77; Si -1.79 -2.93 1.85; C 2.67 1.47 2.46; Mo -3.94 0.57 -0.60; Si -2.81 1.22 -2.74; Mo -2.81 -1.37 -2.77; C -3.30 1.47 2.62; C -0.26 -3.79 2.55; Si -4.02 -2.15 -0.52; Si -0.29 1.46 4.55; Si 3.97 -0.06 -2.76; Si 1.23 -1.18 4.54; Si -1.81 -1.18 4.49; Si 1.67 3.85 -2.80; Mo 0.55 0.61 -5.03; Si 4.24 2.30 1.89; C 1.22 0.57 5.14; Si -1.72 -0.71 -5.03; Si 2.70 1.45 4.44; Si 0.57 -2.00 -5.02; C -1.79 0.57 5.14; Mo 3.96 2.55 -2.81; C -0.29 -2.05 5.14; C -4.83 -1.14 2.61; C -3.31 -3.74 2.59; Si -1.70 1.92 -5.02; Si -3.30 1.45 4.51; Si 2.81 -0.70 -5.01; Si -0.26 -3.78 4.47; Si 4.99 3.16 -0.54; Si -4.84 -2.88 1.97; Si 0.53 3.21 -5.03; Si 2.81 1.91 -5.01; C -0.28 3.20 5.16; C 2.73 -2.04 5.17; Mo -1.70 -3.32 -5.03; Si -5.10 -2.69 -2.72; Mo -3.96 0.61 -5.03; C -3.31 -2.04 5.12; C 2.71 3.19 5.08; C 4.21 0.58 5.09; Si -4.81 -1.17 4.49; Si -3.95 -2.00 -5.01; Si -3.30 -3.77 4.47; Mo -6.26 -3.32 -0.41; Si 1.23 0.55 7.04; Si -1.78 0.56 7.02; Si -0.58 -0.02 -7.28; Si -0.27 -2.05 7.05; Mo 1.68 -1.34 -7.25; Si 1.66 1.27 -7.29; C -0.29 -0.31 7.70; Si -0.27 3.18 7.02; Mo -0.60 2.58 -7.27; Si -0.60 -2.66 -7.29; Si 6.21 3.86 -2.75; C -6.29 -3.78 2.68; Si 5.05 3.21 -5.03; Si 2.73 -2.04 7.06; Mo -2.85 -1.34 -7.27; Si -2.86 1.27 -7.28; Si -3.29 -2.05 7.00; C 1.23 2.29 7.64; Si 2.73 3.17 6.98; C 2.74 -0.30 7.69; Si 4.22 0.56 6.99; C -1.77 2.31 7.65; Si 3.95 -0.02 -7.28; C -3.30 -0.31 7.60; C 5.73 3.19 5.15; C 1.23 -2.94 7.71; C -1.78 -2.93 7.64; Si 1.66 3.89 -7.29; Mo -6.21 -3.32 -5.00; Si -6.29 -3.78 4.55; Mo 3.92 2.58 -7.27; C 4.23 2.30 7.60; Si -5.11 -2.65 -7.28; C -4.79 -2.91 7.65; Mo 0.52 0.64 -9.50; Si 5.74 3.18 7.03; Si -0.27 -0.33 9.63; Si 0.54 -1.98 -9.48; Si -1.77 -0.67 -9.54; Si 1.26 2.30 9.52; Si 2.78 -0.67 -9.48; Si -1.72 1.95 -9.59; Si -1.74 2.31 9.54; Si 2.75 -0.32 9.61; Si -3.28 -0.32 9.47; Si -1.77 -2.94 9.53; Si 0.50 3.24 -9.60; Si 1.24 -2.93 9.64; Si 2.79 1.96 -9.57; Mo -1.73 -3.29 -9.53; Si 6.19 3.89 -7.28; C 1.24 -1.20 10.19; C -0.24 1.45 10.26; Mo 2.79 -3.28 -9.50; C -1.83 -1.21 10.20; Si -3.97 -1.98 -9.57; Si 4.24 2.29 9.47; C -3.26 1.43 10.03; C 2.77 1.46 10.19; Mo 5.05 0.64 -9.50; C -0.30 -3.86 10.20; Si -4.76 -2.91 9.52; Si 5.02 3.21 -9.54; C -3.28 -3.81 10.09; C -4.73 -1.18 10.20; Si -0.65 -0.04 -11.70; Mo 1.65 -1.30 -11.61; Si 1.60 1.27 -11.85; Si -0.59 -2.60 -11.72; Mo -0.62 2.61 -11.76; Mo -2.88 -1.29 -11.80; Si 3.92 0.01 -11.68; Si -3.35 1.38 11.90; Si 1.61 -3.93 -11.70; C -6.23 -3.80 10.27; Mo 3.90 2.59 -11.79; Si -3.34 -3.85 11.98; Si -5.18 -2.63 -11.84"}, "run_times": ["relaxations with the learned potential PET-MAD, which propose the guest's sites, 3 runs (81 to 144 atoms): 71 to 283 s each on 16 vCPUs (AMD EPYC, Intel Xeon).", "r²SCAN relaxation, 16 runs (81 to 144 atoms): 45 to 967 s each on 8 vCPUs (AMD EPYC, AMD EPYC 9755, Intel Xeon).", "r²SCAN single point, with a search for lower electronic states, in the DFT code, 4 runs (81 atoms): 231 to 673 s each on 8 vCPUs (AMD EPYC, Intel Xeon).", "PBEsol stresses of the perfect crystal, for its lattice, in the DFT code (3 atoms): 20 s on 16 vCPUs (AMD EPYC).", "PBEsol single point, with a search for lower electronic states, in the DFT code, 4 runs (81 atoms): 78 to 183 s each on 8 vCPUs (AMD EPYC).", "RPBE stresses of the perfect crystal, for its lattice, in the DFT code (3 atoms): 19 s on 16 vCPUs (AMD EPYC).", "RPBE single point, with a search for lower electronic states, in the DFT code, 4 runs (81 atoms): 99 to 363 s each on 8 vCPUs (AMD EPYC, Intel Xeon).", "r²SCAN single point, with a search for lower electronic states, in the DFT code, 5 runs (144 atoms): 242 to 759 s each on 16 vCPUs (AMD EPYC, Intel Xeon).", "PBEsol single point, with a search for lower electronic states, in the DFT code, 3 runs (144 atoms): 165 to 448 s each on 16 vCPUs (AMD EPYC, Intel Xeon).", "RPBE single point, with a search for lower electronic states, in the DFT code, 3 runs (144 atoms): 171 to 432 s each on 16 vCPUs (AMD EPYC, Intel Xeon).", "r²SCAN single point, with a search for lower electronic states, in the DFT code (144 atoms): 88 s on one H200.", "r²SCAN single point, with a search for lower electronic states, in the DFT code, 4 runs (144 to 432 atoms): 58 to 82 s each on one H100.", "PBEsol single point, with a search for lower electronic states, in the DFT code (144 atoms): 44 s on one H200.", "RPBE single point, with a search for lower electronic states, in the DFT code (144 atoms): 50 s on one H200.", "PBEsol single point, with a search for lower electronic states, in the DFT code, 3 runs (144 to 432 atoms): 20 to 48 s each on one H100.", "RPBE single point, with a search for lower electronic states, in the DFT code, 3 runs (144 to 432 atoms): 19 to 57 s each on one H100.", "rev-vdW-DF2 stresses of the perfect crystal, for its lattice, in the DFT code (3 atoms): 36 s on 16 vCPUs (Intel Xeon).", "rev-vdW-DF2 single point, with a search for lower electronic states, in the DFT code, 2 runs (81 atoms): 89 to 112 s each on 8 vCPUs (AMD EPYC).", "r²SCAN relaxation (432 atoms): 14 s on one H100.", "rev-vdW-DF2 single point, with a search for lower electronic states, in the DFT code, 2 runs (432 atoms): 25 to 34 s each on one H100."]}